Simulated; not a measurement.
{"formula": "LaGdCu2O4", "space_group": "P-3m1", "property": "refractive index and optical absorption", "method": {"name": "r²SCAN by independent particles, moved to HSE06's gap, without excitons, local fields, phonons or spin–orbit coupling", "program": "dft", "known_error": "We have no test on magnets, and in our tests on 54 other crystals with direct gaps over 1.2 eV, it missed the refractive index measured below the gap by 3% on average."}, "notes": ["In a magnet one shift for all transitions is crude, and those within an ion's own shell, which colour many such crystals, are missing. r²SCAN misplaces the f levels of La and Gd, so the transitions from or to them are unreliable.", "The onsets share the error of HSE06's gap. In our tests on 80 compounds of Cu or Ag, HSE06 missed the measured gap by 0.35 eV on average, and was usually too narrow.", "The remaining notes are on the crystal's structure and ground state.", "r²SCAN binds monovalent Cu in oxides too weakly against divalent Cu and the metal, by about 0.1 eV for each Cu atom in our test against measurement. So it makes Cu₂O unstable against CuO and Cu, though the real one is stable.", "The gap in r²SCAN is typically 20 to 30% too narrow, by our tests.", "r²SCAN can choose the wrong magnetic order, or give one to a crystal that really has none."], "caution": "Some of these results are doubtful; see the notes after them.", "structure": {"cell": {"a": 3.735, "c": 11.3}, "sites": [["La", "1a", 0, 0, 0], ["Gd", "1b", 0, 0, 0.5], ["Cu", "2d", "1/3", "2/3", 0.2553], ["O", "2d", "1/3", "2/3", 0.0961], ["O", "2d", "1/3", "2/3", 0.4143]], "relaxed_in": "r²SCAN", "starting_structure": "a calculated one from the Open Quantum Materials Database"}, "values": {"refractive_index_at_long_wavelengths": 2.07, "electronic_permittivity": 4.27, "refractive_index_at_589_nm": 2.15, "refractive_index_at_589_nm_by_polarisation": {"across c": 2.2, "along c": 2.05}, "birefringence_at_long_wavelengths": 0.124, "birefringence_at_589_nm": 0.159, "abbe_number": 16, "onset_of_direct_absorption_at_1_per_μm_eV": 3.94, "onset_above_band_gap_eV": 0.08, "onset_of_direct_absorption_at_10_per_μm_eV": 4.08, "direct_absorption_at_589_nm_per_μm": 0, "efficiency_of_an_ideal_solar_cell_0.5_μm_thick_by_direct_absorption_percent": 0.1}, "ground_state": {"method": "r²SCAN", "program": "dft", "energy_above_hull_meV_per_atom": 39, "magnetic_order": "antiferromagnetic"}, "notes_on_the_results": {"notes": ["Every transition is moved up by 1.09 eV, which makes the least direct gap 3.93 eV, as in HSE06. The band gap in HSE06 is 3.86 eV, and without phonons nothing is absorbed between the two.", "The transition across r²SCAN's least direct gap is weak: its Kane energy 2|p|²/m is 0.24 eV, as a mean over polarisations (0.09 across c and 0.54 along c). The first transition at that point whose mean Kane energy is 1 eV or more lies 0.18 eV higher.", "The polarisations' onsets lie close together: their spread, from where one reaches 1 per μm to where all do, is 0.03 eV.", "Up to 11 eV, the mean ε₂, smoothed by 0.1 eV, has peaks of 5.9 at 4.7 eV and 3.9 at 9.0 eV.", "The order of its spins splits polarisations that the given structure makes alike, so the spread of the onsets is unsure, and the birefringence may owe something to that order."]}, "run_times": {"this_property": ["HSE06 single point with band energies (32 atoms, 18 k-points, bands at 8 k-points, spin-polarised): 71 s on 32 vCPUs (AMD EPYC).", "r²SCAN single point with independent-particle optics (32 atoms, 144 k-points, 388 bands, k·p interpolation between the k-points, spin-polarised): 11 min on 16 vCPUs (Intel Xeon).", "r²SCAN single point with independent-particle optics (32 atoms, 144 k-points, 1 k-point for the optics, 150 empty bands, spin-polarised): 4.0 min on 16 vCPUs (Intel Xeon).", "Together these used 4.8 vCPU-hours."]}}